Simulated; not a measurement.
{"formula": "ZnCl2", "space_group": "I-42d", "property": "Raman spectrum", "method": {"name": "harmonic modes at Γ, from force constants by displacements in r²SCAN+rVV10, and Born charges and Raman tensors by perturbation theory in r²SCAN, with Placzek's formula for a powder's areas at 532 nm and 300 K, off resonance", "program": "The DFT code, with our own scripts for the modes, their symmetries and their areas", "known_error": "In our tests on 40 insulators, half of 110 measured Raman lines were met within 1.4%, and nine in ten within 7%; the line of largest area was the one that is measured strongest in 8 of 10 crystals (whose spectra we took from memory), and no efficiency was set against a measured one."}, "notes": ["Strongest means of largest area. Widths aren't calculated, and a narrow line may stand taller.", "Only a few kinds of bond are examined in naming a mode's motion, so it may also stretch others.", "Stability away from Γ wasn't calculated.", "The remaining notes are on the crystal's structure and ground state.", "The gap of a halide in r²SCAN+rVV10 is typically 25 to 35% too narrow, by our tests."], "values": {"lines_allowed_by_symmetry": 9, "strongest_line_cm-1": 234, "strongest_line_percent_of_area": 52, "strongest_line_efficiency_1e-9_per_cm_per_sr": 150, "total_efficiency_1e-9_per_cm_per_sr": 290, "lines": [{"frequency_cm-1": 82, "symmetry": "E", "area_percent_of_strongest": 31, "kinetic_energy_and_motion": "Cl 85%"}, {"frequency_cm-1": 100, "symmetry": "E", "area_percent_of_strongest": 29, "kinetic_energy_and_motion": "Zn 67%, Cl 33%"}, {"frequency_cm-1": 105, "symmetry": "B2", "area_percent_of_strongest": 16, "kinetic_energy_and_motion": "Cl 72%, Zn 28%"}, {"frequency_cm-1": 130, "symmetry": "B1", "area_percent_of_strongest": 7, "kinetic_energy_and_motion": "Zn 66%, Cl 34%"}, {"frequency_cm-1": 234, "symmetry": "A1", "area_percent_of_strongest": 100, "kinetic_energy_and_motion": "Cl 100%"}, {"frequency_cm-1": 267, "symmetry": "E", "area_percent_of_strongest": "<1", "kinetic_energy_and_motion": "Cl 55%, Zn 45%; stretches Zn–Cl"}, {"frequency_cm-1": 280, "symmetry": "B2", "area_percent_of_strongest": "<1", "kinetic_energy_and_motion": "Cl 76%, Zn 24%; stretches Zn–Cl"}, {"frequency_cm-1": 283, "symmetry": "B1", "area_percent_of_strongest": 6, "kinetic_energy_and_motion": "Cl 66%, Zn 34%; stretches Zn–Cl"}, {"frequency_cm-1": 296, "symmetry": "E", "area_percent_of_strongest": 2, "kinetic_energy_and_motion": "Cl 75%, Zn 25%; stretches Zn–Cl"}], "optical_modes_by_where_symmetry_allows_them": {"Raman": "A1 + 2B1", "Raman and infrared": "2B2 + 4E", "neither Raman nor infrared": "2A2"}, "mean_electronic_permittivity": 3.0}, "structure": {"cell": {"a": 5.287, "c": 10.303}, "sites": [["Zn", "4a", 0, 0, 0], ["Cl", "8d", 0.2503, 0.25, 0.125]], "relaxed_in": "r²SCAN+rVV10", "starting_structure": "a calculated one from the Materials Project"}, "ground_state": {"method": "r²SCAN+rVV10", "program": "dft", "energy_above_hull_meV_per_atom": 0, "magnetic_order": "none"}, "notes_on_the_results": {"notes": ["This crystal's measured lines, matched by symmetry and order, are as quoted by Sen et al. (arXiv:cond-mat/0509329).", "In the vibration at 234 cm⁻¹, with the largest move of an atom taken as 0.1 Å, the first-order changes of length include +0.06 Å for Zn–Cl (2.27 Å long).", "Polar modes are given at their transverse frequencies, with only the Raman area that is scattered within about 15 cm⁻¹ of those. Their longitudinal and oblique waves scatter at other frequencies, up to 327 cm⁻¹, and are left out of the lines, the total and the shares."]}, "run_times": {"this_property": ["r²SCAN+rVV10 finite-difference Γ-point phonons with their ground state (6 atoms, 75 k-points): 14 s on 16 vCPUs (AMD EPYC).", "r²SCAN DFPT permittivity and Born charges with their ground state (6 atoms, 75 k-points, further k-points of its own for the field's response): 12 s on 4 vCPUs (AMD EPYC).", "r²SCAN DFPT Raman tensors and χ⁽²⁾ with their ground state (6 atoms, 3×3×3 k-mesh, 5×5×5 k-mesh for the density and further k-points of its own for the field's response): 25 s on 16 vCPUs (AMD EPYC).", "Together these used 11 vCPU-minutes."]}}